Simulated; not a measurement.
{"formula": "RbBF4", "space_group": "Pnma", "property": "vacancy", "of": {"defect": "B vacancy", "charge": 0}, "method": {"name": "r²SCAN supercell, relaxed in a fixed cell", "program": "our DFT code", "known_error": "In 25 pure metals the vacancy's energy was 0.3 eV from the measured one on average and up to 1.1 eV off, and five vacancies other than O's in compounds with a gap were 0.2 to 1.1 eV too low; no alloy or metallic compound was checked, and of magnetic compounds only two oxides, whose O vacancies were 0.3 and 0.9 eV too high."}, "notes": ["It is in a supercell of 96 atoms that repeats every 11.6 Å.", "In the compound the chemical potential of B is at most its element's, and wherever it is lower, the vacancy costs less by as much.", "Only the neutral defect was calculated, though in a crystal with a gap a charged one may cost less.", "The remaining notes are on the crystal's structure and ground state.", "The gap of a halide in r²SCAN is typically 25 to 35% too narrow, by our tests."], "caution": "Some of these results are doubtful; see the notes after them.", "structure": {"cell": {"a": 9.089, "b": 5.514, "c": 7.246}, "sites": [["Rb", "4c", 0.1858, 0.25, 0.1601], ["B", "4c", 0.0617, 0.25, 0.6934], ["F", "4c", 0.173, 0.25, 0.5599], ["F", "4c", 0.4228, 0.25, 0.8882], ["F", "8d", 0.0772, 0.0428, 0.8057]], "relaxed_in": "r²SCAN", "starting_structure": "a calculated one from the Materials Project"}, "values": {"formation_energy_with_its_atom_put_in_its_element_eV": 13.81, "the_same_with_no_atom_moved_eV": 14.82, "element_as": "α-rhombohedral B (space group R-3m)", "change_of_net_moment_muB": 1.0}, "ground_state": {"method": "r²SCAN", "program": "our DFT code", "energy_above_hull_meV_per_atom": 0, "magnetic_order": "none"}, "notes_on_the_results": {"notes": ["Relaxing moves the nearest atoms: 4 F by between 0.60 Å inwards and 0.90 Å outwards. That counts only the distance from the site, and the whole move is up to 1.64 Å. The distances that shorten by 0.4 Å or more, to under 3.6 Å, are 1 F–Rb from 4.64 to 2.99 Å, 1 F–Rb from 4.58 to 3.28 Å, 1 F–F from 2.29 to 1.53 Å, 1 F–F from 3.34 to 2.65 Å, 1 B–F from 3.96 to 3.36 Å, 1 F–F from 3.23 to 2.79 Å and 8 more, which may include new bonds.", "The crystal's gap in r²SCAN is 8.95 eV, and the vacancy leaves 2.0 electrons in it, about 0.4 eV above the valence band, and 2.0 electrons in it, about 0.8 eV above the valence band, and 3.0 empty states in it, about 3.6 eV above the valence band. Further filled levels lie up to about 0.2 eV above the valence band.", "Many real oxides, nitrides and halides trap a hole on one or two anions beside a cation's vacancy, and a functional without exact exchange tends to spread it. So such a vacancy's empty levels may lie much deeper in the gap, and nothing here shows that it is a shallow acceptor.", "One Rb lies 7.3 Å away, about as far as the supercell reaches, yet its bond to one F, which is 6.0 Å from the defect, goes from 3.36 to 3.20 Å. So the distortion may be that of the defect and its copies together, and a lone one's may differ. A learned potential (PET-OMat) gave DFT its first guess. It also pushed the atoms around this vacancy to look for other minima, and the lowest that it reached in that way led DFT to a higher form. Seven further starting structures for DFT had a new bond between two of the vacancy's anions, or one anion moved into the empty site. One of the first kind gave the lowest form. Also relaxed: the same site from a pushed guess, 0.14 eV higher (its largest move is F's 1.47 Å, its shortest new contact is F–F at 1.40 Å and its highest filled level lies about 1.5 eV above the valence band); the same site from a starting structure with bonded anions, 0.18 eV higher (its largest move is F's 2.13 Å, its shortest new contact is F–F at 1.40 Å and its highest filled level lies about 1.6 eV above the valence band); the same site from a starting structure with an anion in the empty site, 0.36 eV higher (its largest move is F's 1.70 Å, its shortest new contact is F–F at 1.70 Å and its highest filled level lies about 0.5 eV above the valence band); the same site from its first guess, 0.39 eV higher; the same site from a starting structure with bonded anions, 0.44 eV higher.", "The remaining notes are on the crystal's structure and ground state.", "Only estimates put some other structures of this formula higher, so one may still be lower. They rest partly on a stored DFT result in ABINIT's r²SCAN, shifted by a fit to the scale of our DFT code's r²SCAN, and partly on a structure that a learned potential relaxed, and DFT didn't."]}, "run_times": {"this_property": ["The learned potential PET-OMat, relaxations of a supercell with a vacancy (95 atoms, 1 defect position): 3.9 min on 16 vCPUs (Intel Xeon).", "Our DFT code, r²SCAN relaxation in a fixed cell, 21 runs (4 k-points): from 38 s (96 atoms, 6 steps) to 3.4 min (95 atoms, 29 steps) on 16 vCPUs (Intel Xeon), summing to 31 min.", "Our DFT code, r²SCAN single point, 20 runs (95 atoms, spin-polarised): from 27 s (4 k-points) to 1.7 min (16 k-points) on 16 vCPUs (Intel Xeon), summing to 17 min.", "Our DFT code, r²SCAN single point, 2 runs (24 atoms): 9 s (16 k-points) and 17 s (64 k-points) on 4 vCPUs (Intel Xeon).", "Together these used 14 vCPU-hours.", "Its runs, timed or not, include those on the perfect crystal, but not any shared ones behind its element's energy."]}}